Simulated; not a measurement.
{"formula": "AgTiTeO6", "space_group": "C2/c", "property": "electric field gradients and quadrupole couplings", "method": {"name": "r²SCAN", "program": "dft", "known_error": "In our tests on 74 crystals, none a known magnet or with a U, 83 quadrupole couplings lay typically 10% from the measured ones, but small ones can be far off, and in four salts with nearly degenerate d orbitals Fe's Mössbauer splittings were mostly 1.6 to 3 times too large."}, "notes": ["The gradients are for atoms at rest. Vzz is the tensor's principal value of largest size. A coupling is the size of eQVzz/h, for the isotope's tabulated quadrupole moment Q (Stone, IAEA, INDC(NDS)-0833, 2021). A site's number counts its element's sites in the structure's order.", "Spin–orbit coupling is left out, which can move the gradients at and beside Te. In our tests it moved some heavy elements' by next to nothing, and Bi's in Bi₂Se₃ by over half.", "The gradients are those of the magnetic state, whose order, uneven filling of the orbitals or slight distortion can give a site a gradient or an asymmetry that the structure's symmetry forbids. Where it makes a site's atoms differ, the largest is given. An NQR line leaves out the hyperfine field of that order, which would split it.", "The remaining notes are on the crystal's structure and ground state.", "r²SCAN can choose the wrong magnetic order, or give one to a crystal that really has none."], "caution": "Some of these results are doubtful; see the notes after them.", "values": {"sites": {"Ag": {"Vzz_1e21_V_per_m2": -10.9, "asymmetry": 0.31}, "Ti": {"Vzz_1e21_V_per_m2": -5.42, "asymmetry": 0.85, "Vzz_axis": "at 12° to its shortest bond (to O)", "isotope": "49Ti", "quadrupole_coupling_size_MHz": 32.4, "highest_NQR_line_MHz": 6.41}, "Te": {"Vzz_1e21_V_per_m2": 4.84, "asymmetry": 0.03}, "O1": {"Vzz_1e21_V_per_m2": 9.18, "asymmetry": 0.97, "isotope": "17O", "quadrupole_coupling_size_MHz": 5.68, "highest_NQR_line_MHz": 1.51}, "O2": {"Vzz_1e21_V_per_m2": 9.38, "asymmetry": 0.99, "isotope": "17O", "quadrupole_coupling_size_MHz": 5.81, "highest_NQR_line_MHz": 1.54}, "O3": {"Vzz_1e21_V_per_m2": 9.74, "asymmetry": 0.33, "isotope": "17O", "quadrupole_coupling_size_MHz": 6.03, "highest_NQR_line_MHz": 1.77}}}, "structure": {"cell": {"a": 5.06, "b": 9.23, "c": 9.566, "beta": 92.05}, "sites": [["Ag", "4a", 0, 0, 0], ["Ti", "4e", 0, 0.3036, 0.25], ["Te", "4e", 0, 0.6323, 0.25], ["O", "8f", 0.1462, 0.472, 0.3573], ["O", "8f", 0.193, 0.1524, 0.3649], ["O", "8f", 0.1943, 0.2274, 0.8571]], "relaxed_in": "r²SCAN", "starting_structure": "a calculated one from the Alexandria database"}, "ground_state": {"method": "r²SCAN", "program": "dft", "energy_above_hull_meV_per_atom": 28, "magnetic_order": "antiferromagnetic"}, "notes_on_the_results": {"notes": ["Where the asymmetry is near 1, Vzz's sign and axis say little.", "The remaining notes are on the crystal's structure and ground state.", "The crystal's relaxation began in space group P-31c with 18 atoms in the primitive cell, and didn't keep that symmetry.", "Against the structure on which the magnetic orders were first compared, the lowest one's relaxation strains the crystal by up to 3.1% and shifts atoms by up to 0.38 Å.", "Without a U, the gap in r²SCAN of a compound with moments on an open d shell can be several times too narrow."]}, "run_times": {"this_property": ["r²SCAN single point with electric field gradients (36 atoms, 384 k-points, spin-polarised): 2.1 min on 16 vCPUs (AMD EPYC)."]}}